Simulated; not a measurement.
{"formula": "In2SnTe4", "space_group": "I-4", "property": "effective masses", "method": {"name": "r²SCAN+rVV10 without spin–orbit coupling or phonons, as the bare bands' conductivity masses, averaged over each edge's carriers at 300 K", "program": "The DFT code and BoltzTraP2 26.3.1", "known_error": "In our tests against HSE06 with spin–orbit coupling, r²SCAN's mean masses were 8% off for the electrons of 12 semiconductors and 13% off for the holes of nine, which were mostly too light."}, "notes": ["A carrier's mass is the harmonic mean over directions.", "The distance to the next band is the least at one k-point, among the states within 0.1 eV of the edge.", "Spin–orbit coupling on its heavy atoms can change the masses markedly.", "Coordinates of k are in the reciprocal axes of the conventional cell."], "caution": "The crystal's structure or ground state is in some doubt; see the notes after the results.", "structure": {"cell": {"a": 7.308, "c": 9.256}, "sites": [["In", "2a", 0, 0, 0], ["In", "2c", 0, 0.5, 0.25], ["Sn", "2b", 0, 0, 0.5], ["Te", "8g", 0.2224, 0.2401, 0.8422]], "relaxed_in": "r²SCAN+rVV10", "starting_structure": "a calculated one from the Open Quantum Materials Database"}, "values": {"electron_mass_mₑ": 0.31, "electron_masses_by_direction_mₑ": {"in the ab plane": 0.39, "along c": 0.22}, "electron_density_of_states_mass_mₑ": 0.31, "effective_density_of_conduction_states_at_300_K_per_cm3": 4.4e+18, "conduction_bottom_at": "zone-boundary point k = (0, 0, 1)", "distance_to_the_next_conduction_band_eV": 1.23, "hole_mass_mₑ": 0.47, "hole_masses_by_direction_mₑ": {"in the ab plane": 0.32, "along c": 4.3}, "hole_density_of_states_mass_mₑ": 2.2, "effective_density_of_valence_states_at_300_K_per_cm3": 8.3e+19, "valence_top_at": "zone-boundary point k = (0.5, 0, 0.5)", "distance_to_the_next_valence_band_eV": 0.7}, "ground_state": {"method": "r²SCAN+rVV10", "program": "dft", "energy_above_hull_meV_per_atom": 94, "magnetic_order": "none"}, "notes_on_the_results": {"notes": ["The remaining notes are on the crystal's structure and ground state.", "The crystal's relaxation moved far from the starting structure.", "In r²SCAN+rVV10, a gap as narrow as this crystal's is often half the real one, or less."]}, "run_times": {"this_property": ["r²SCAN+rVV10 single point with band energies (7 atoms, 108 k-points, bands at 32 k-points): 14 s on 4 vCPUs (AMD EPYC).", "r²SCAN+rVV10 single point with band energies, 5 runs (7 atoms, 108 k-points): from 14 s (bands at 262 k-points) to 36 s (bands at 320 k-points) on 16 vCPUs (AMD EPYC), summing to 1.8 min.", "BoltzTraP2, band interpolation and Boltzmann transport (7 atoms, 2 bands, 726 irreducible k-points): 22 s on 4 vCPUs (AMD EPYC).", "Together these used 30 vCPU-minutes."]}}